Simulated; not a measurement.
{"formula": "Li8TaNb7O24", "space_group": "R3", "property": "elastic stiffness", "method": {"name": "r²SCAN, from the stresses under strains of about 1% with the atoms relaxed, at 0 K", "program": "dft", "known_error": "In our tests of r²SCAN on semiconductors and insulators without moments, the bulk modulus was typically 6% from the measured one (167 crystals), and the shear modulus 4%, mostly too high (57)."}, "notes": ["The constants are the independent ones, in Voigt's notation, with x along a and y in the plane of a and b.", "The first three moduli are a polycrystal's, as Hill's means of Reuss's and Voigt's bounds, and they give the sound speeds and the Debye temperature. The hydrostatic bulk modulus is a single crystal's, in the limit of zero pressure. The minimum conductivity is Cahill's estimate of what vibrations alone would carry in the same solid fully disordered, at high temperature, and isn't the crystal's.", "An elastically stable crystal can still have unstable vibrations.", "The values leave out spin–orbit coupling.", "The remaining notes are on the crystal's structure and ground state.", "In a wide-gap oxide of Ti, V, Nb, Ta, Mo or W, the gap in r²SCAN is typically 0 to 15% below the measured edge of absorption, by our tests."], "structure": {"cell": {"a": 10.274, "c": 13.874}, "sites": [["Li", "3a", 0, 0, 0], ["Li", "3a", 0, 0, 0.4978], ["Li", "9b", 0.0001, 0.4999, 0.4984], ["Li", "9b", 0.1666, 0.8326, 0.3323], ["Ta", "3a", 0, 0, 0.7836], ["Nb", "3a", 0, 0, 0.2802], ["Nb", "9b", 0.0021, 0.5017, 0.281], ["Nb", "9b", 0.1666, 0.8334, 0.1135], ["O", "9b", 0.0222, 0.1717, 0.2171], ["O", "9b", 0.022, 0.3508, 0.7168], ["O", "9b", 0.0225, 0.6721, 0.2174], ["O", "9b", 0.0237, 0.8515, 0.7173], ["O", "9b", 0.1494, 0.4777, 0.217], ["O", "9b", 0.1497, 0.6719, 0.7173], ["O", "9b", 0.1616, 0.0185, 0.8834], ["O", "9b", 0.1615, 0.1445, 0.3839]], "relaxed_in": "r²SCAN", "starting_structure": "an ordered model of a disordered alloy, made by putting other elements into a structure from the Materials Project or the Crystallography Open Database and relaxing it with the learned potential PET-OMat"}, "values": {"bulk_modulus_GPa": 119, "shear_modulus_GPa": 70.3, "young_modulus_GPa": 176, "poisson_ratio": 0.25, "elastically_stable": true, "elastic_constants_GPa": {"C11": 211, "C12": 61.4, "C13": 70.7, "C33": 246, "C44": 63.3, "C14": -9.0, "C15": 0.2}, "density_g_per_cm3": 4.99, "hydrostatic_bulk_modulus_GPa": 118, "bulk_modulus_bounds_GPa": [118, 119], "shear_modulus_bounds_GPa": [69.5, 71.2], "universal_anisotropy_index": 0.13, "bulk_over_shear_modulus": 1.69, "young_moduli_along_x_y_z_GPa": [179, 179, 209], "linear_compressibilities_along_x_y_z_per_TPa": [3.08, 3.08, 2.3], "longitudinal_sound_speed_km_per_s": 6.52, "transverse_sound_speed_km_per_s": 3.75, "mean_sound_speed_km_per_s": 4.17, "debye_temperature_K": 565, "minimum_lattice_thermal_conductivity_W_per_m_K": 1.6}, "ground_state": {"method": "r²SCAN", "program": "dft", "energy_above_hull_meV_per_atom": 0, "magnetic_order": "none"}, "run_times": {"this_property": ["r²SCAN relaxation in a fixed cell for the elastic constants, 5 runs (40 atoms, 54 k-points): from 18 s (3 steps) to 88 s (7 steps) on 16 vCPUs (AMD EPYC), summing to 5.4 min."]}}